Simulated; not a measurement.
{"formula": "NaBr·2H2O", "space_group": "P2_1/c", "property": "electronic permittivity and Born charges", "method": {"name": "HSE06 perturbation theory, with the ions held, on the structure from r²SCAN+rVV10", "program": "dft", "known_error": "In our tests of HSE06 on 19 crystals without moments, the electronic permittivity was typically 2% from the measured one, and at worst 35% too low, but no tested crystal was molecular or hydrogen-bonded."}, "notes": ["The indices and the reflectance, at normal incidence, hold well below the gap and above the vibrations, and the polarisability is by Clausius and Mossotti's relation. A single permittivity is a mean over directions, and the single index and the reflectance follow from the mean electronic permittivity. The principal indices are listed lowest first, and the birefringence is their spread.", "Tensors have x along a and y in the plane of a and b, and a Born tensor is that of the atom at its site's listed position, with a row for each direction of the field. An element's sites are numbered in the structure's order.", "The structure's stability wasn't tested in HSE06.", "The remaining notes are on the crystal's structure and ground state.", "The gap in r²SCAN+rVV10 is typically 20 to 30% too narrow, by our tests."], "values": {"electronic_permittivity": 2.32, "refractive_index": 1.52, "principal_refractive_indices": [1.515, 1.52, 1.534], "birefringence": 0.019, "reflectance_below_the_gap": 0.043, "electronic_polarisability_Å3_per_formula_unit": 7.36, "electronic_permittivity_tensor": [[2.3, 0, -0.01], [0, 2.31, 0], [-0.01, 0, 2.35]], "born_charges_e": [{"site": "Na", "mean": 1.1, "tensor": [[1.16, 0.04, 0], [0.05, 1.09, 0.04], [0, 0.05, 1.07]]}, {"site": "O1", "mean": -1.01, "tensor": [[-0.87, 0.07, -0.06], [0.07, -1.15, -0.04], [-0.11, -0.09, -1.01]]}, {"site": "O2", "mean": -1.06, "tensor": [[-1.16, 0.17, 0.21], [0.18, -0.96, -0.1], [0.22, -0.11, -1.07]]}, {"site": "H1", "mean": 0.53, "tensor": [[0.31, -0.18, -0.02], [-0.12, 0.9, 0.17], [-0.01, 0.19, 0.39]]}, {"site": "H2", "mean": 0.54, "tensor": [[0.36, -0.07, -0.25], [-0.06, 0.4, 0.22], [-0.27, 0.24, 0.85]]}, {"site": "H3", "mean": 0.47, "tensor": [[0.41, 0.06, 0.12], [0.02, 0.38, -0.12], [0.15, -0.08, 0.62]]}, {"site": "H4", "mean": 0.51, "tensor": [[0.82, 0.28, -0.03], [0.3, 0.44, 0.05], [-0.03, 0.05, 0.27]]}, {"site": "Br", "mean": -1.08, "tensor": [[-1.03, 0.07, 0.03], [0.08, -1.09, -0.03], [0.05, -0.04, -1.12]]}]}, "measured": ["Measured: refractive index 1.5252 (at 589 nm, greatest principal value).", "Measured: refractive index 1.5192 (at 589 nm, middle principal value)."], "structure": {"cell": {"a": 6.553, "b": 10.271, "c": 6.637, "beta": 115.31}, "sites": [["Na", "4e", 0.0099, 0.1674, 0.4533], ["O", "4e", 0.2073, 0.6851, 0.8303], ["O", "4e", 0.2211, 0.0115, 0.7234], ["H", "4e", 0.2183, 0.5969, 0.7807], ["H", "4e", 0.2434, 0.0405, 0.8714], ["H", "4e", 0.3609, 0.7036, 0.9373], ["H", "4e", 0.3707, 0.5135, 0.2392], ["Br", "4e", 0.2948, 0.1195, 0.2182]], "relaxed_in": "r²SCAN+rVV10", "starting_structure": "a calculated one from the Materials Project"}, "ground_state": {"method": "r²SCAN+rVV10", "program": "dft", "energy_above_hull_meV_per_atom": 0, "magnetic_order": "none"}, "notes_on_the_results": {"notes": ["Light that passes straight through the layers has indices of 1.520 and 1.532, which differ by 0.012."]}, "run_times": {"this_property": ["HSE06 single point (32 atoms, 8 k-points): 12 s on 16 vCPUs (AMD EPYC).", "HSE06 DFPT permittivity and Born charges with their ground state (32 atoms, 8 k-points, further k-points of its own for the field's response): 56 s on 16 vCPUs (AMD EPYC).", "Together these used 18 vCPU-minutes."]}}